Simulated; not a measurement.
{"formula": "BaGd2Cl8", "space_group": "C2/m", "property": "band gap", "method": {"name": "HSE06, without phonons or spin–orbit coupling", "program": "dft", "known_error": "In our tests on ten ionic halides to which it gave 4 to 6 eV, HSE06 was 1.1 to 2.6 eV narrower than the measured band gap."}, "notes": ["The least direct gap is taken within one spin.", "HSE06's band edges were sought on its k-mesh, at points where the ground state's bands lie at or near their edges, and where its own levels pointed to a narrower gap. So a place that symmetry doesn't fix is usually taken from those bands, and is only rough.", "HSE06 with spin–orbit coupling isn't set up here for magnets.", "Coordinates of k are in the reciprocal axes of the conventional cell.", "The remaining notes are on the crystal's structure and ground state.", "r²SCAN+rVV10 can choose the wrong magnetic order, or give one to a crystal that really has none."], "caution": "The crystal's structure or ground state is in some doubt; see the notes after the results.", "values": {"band_gap_eV": 5.13, "gap_type": "indirect", "valence_top_at": "near k = (0, 0.67, 0)", "conduction_bottom_at": "Γ", "least_direct_gap_eV": 5.16, "least_direct_gap_at": "near k = (0, 0.46, 0)", "band_gap_with_spin_orbit_eV": null}, "structure": {"cell": {"a": 8.471, "b": 12.446, "c": 5.302, "beta": 102.83}, "sites": [["Ba", "2a", 0, 0, 0], ["Gd", "4h", 0, 0.3202, 0.5], ["Cl", "4g", 0, 0.2514, 0], ["Cl", "4i", 0.3874, 0, 0.2016], ["Cl", "8j", 0.1916, 0.1327, 0.578]], "relaxed_in": "r²SCAN+rVV10", "starting_structure": "a calculated one from the Alexandria database"}, "ground_state": {"method": "r²SCAN+rVV10", "program": "dft", "energy_above_hull_meV_per_atom": 21, "band_gap_eV": 3.36, "magnetic_order": "ferromagnetic", "kind_of_order_is_decided_in_this_method": false}, "notes_on_the_results": {"notes": ["Both edges belong to the majority spin.", "The remaining notes are on the crystal's structure and ground state.", "The magnetic order is undecided, since the lowest states are too close to rank with confidence."]}, "run_times": {"this_property": ["HSE06 single point with band energies (11 atoms, 24 k-points, bands at 7 k-points, spin-polarised): 31 s on 16 vCPUs (Intel Xeon)."]}}